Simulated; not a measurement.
{"formula": "NH4CsF2", "space_group": "Pnma", "property": "point defect", "of": {"defect": "interstitial N"}, "method": {"name": "r²SCAN supercell at one k-point, searched from several starting structures in PBEsol, corrected for its size, and set against HSE06's band edges", "program": "VASP 6.6.1, with our DFT code for the band edges and the permittivity, and pydefect 0.10.1 for the correction"}, "notes": ["Charges from +3 to −3 were calculated, in a supercell of 128 atoms whose images lie 11.0 Å apart. There, at one mean-value k-point, away from Γ, VASP relaxed 31 defect structures with PBEsol, and then, with r²SCAN, the best at each charge that the defect held. A relaxation stops, often at its first step in the second functional, once it is predicted to gain under 4 meV more in the first or 8 meV in the second, and that gain is counted. One that runs out of steps may have up to 50 meV left. The size correction (after Kumagai and Oba) uses a static permittivity of 6.5 to 9.2 by axis.", "Each charge's spin was chosen at a k-point that splits degenerate levels, and in PBEsol unless another came close there, so a higher one may be the true one. Only its likeliest places were calculated, so a lower one may have been missed. Only the nearest neighbours are listed, so longer bonds may be left out.", "The remaining notes are on the crystal's structure and ground state.", "The gap in r²SCAN is typically 20 to 30% too narrow, by our tests."], "caution": "Some of these results are doubtful; see the notes after them.", "values": {"stable_charges": null, "transition_levels": null, "formation_energy_with_fermi_level_at_valence_band_top_eV": null, "formation_energy_with_fermi_level_in_mid_gap_eV": null}, "structure": {"cell": {"a": 7.189, "b": 4.139, "c": 13.622}, "sites": [["Cs", "4c", 0.1084, 0.25, 0.1444], ["N", "4c", 0.3574, 0.25, 0.8934], ["H", "4c", 0.2658, 0.25, 0.8331], ["H", "4c", 0.4895, 0.25, 0.8639], ["H", "8d", 0.1698, 0.545, 0.4361], ["F", "4c", 0.1365, 0.25, 0.7398], ["F", "4c", 0.2593, 0.25, 0.4984]], "relaxed_in": "r²SCAN", "starting_structure": "a calculated one from the Materials Project"}, "ground_state": {"method": "r²SCAN", "program": "our DFT code", "energy_above_hull_meV_per_atom": 0, "magnetic_order": "none"}, "notes_on_the_results": {"notes": ["The band edges are HSE06's, by our DFT code, 7.7 eV apart. Aligned by the mean electrostatic potential, HSE06's valence-band top lies 0.97 eV below r²SCAN's, and its conduction-band bottom 0.28 eV above r²SCAN's, whose gap is 6.46 eV with the supercell's settings. Unless it is said below, a deep level stays put while those edges move, so its depth changes by that edge's shift.", "The defect's levels aren't settled, since at a charge of +1 and −3 a run didn't finish or didn't settle, and at a charge of +3 the whole cell rearranged. Started from the same rearrangement, the perfect supercell gains nothing that matters in PBEsol, so the rearrangement is the defect's own, and reaches too far for this cell.", "The study goes on without counting those runs of the defect, so none of the numbers below is settled. That leaves no calculated state at a charge of −3, though one there may be stable. It may lie far lower, so any formation energy below may be far too high, and any charge beyond those that were calculated is a guess. The perfect crystal itself may gain by the distortion that one of the defect's states sets off. As the Fermi level rises through the gap, the defect's charge goes from +2 to +1, then 0, then −1. (+2/+1) lies 2.79 eV above the valence-band top and 4.93 eV below the conduction-band bottom. (+1/0) lies 2.92 eV above the valence-band top and 4.80 eV below the conduction-band bottom. (0/−1) lies 4.32 eV above the valence-band top and 3.40 eV below the conduction-band bottom.", "At a charge of −1, it has 2 H at 1.02 Å, and one N atom has moved 0.9 Å away from it. At a charge of 0, with one unpaired electron and 93% of the atoms' spin on two N, it has 2 H at 1.06 Å, and 4 H atoms have moved 0.6 to 0.7 Å off their sites. At a charge of +1, it has 2 H at 1.14 to 1.18 Å and 1 N at 1.24 Å, and 4 H atoms have moved 0.7 to 0.8 Å off their sites. At a charge of +2, with one unpaired electron and 79% of the atoms' spin on two N, it has 1 N at 1.17 Å, and 2 H atoms have moved 1.0 to 1.2 Å off their sites.", "Formation energy, not settled: 3.72 eV with the Fermi level in mid-gap (−2.00 eV at the valence-band top and 0.31 eV at the conduction-band bottom), with a chemical potential, counted from the element at 0 K, of −1.03 eV for N, in equilibrium with N₂ gas at 1000 K and 1 bar and solid CsHF₂ from the Materials Project. By these energies the crystal can't form from F₂, H₂ and N₂ at 1000 K and 1 bar (−1.09 eV for F, −0.71 eV for H and −1.03 eV for N), so the growth that needs the least of those gases is taken, whether or not it is the best. Where the energy is below zero, the defect would form until it had moved the Fermi level.", "At a charge of −1 the defect can capture a hole from the valence-band top, which frees 4.32 eV. Its luminescence isn't settled, since its levels aren't, so these numbers are only for information. The atoms then move, by 7.7 amu^½ Å in mass-weighted distance, and give 2.76 eV to phonons, so the emission peaks at 1.56 eV. Of that relaxation, 0.52 eV is the correction for the cell's size, mostly for the ions' polarisation beyond it. The motion and its forces are only those within the cell. By the forces that set off that motion, the phonons' mean energy is 90 meV, and so the Huang–Rhys factor is 31. That makes the band 1.18 eV wide at half its height in the cold, and 1.21 eV at 300 K. The two states' parabolas cross 0.22 eV up, which is the classical barrier to capture without light. Any error in HSE06's gap passes into these energies.", "At a charge of +3, +1 and −3 at least one starting structure didn't settle, or rearranged the whole cell, and is left out.", "These further numbers aren't settled. Another state at a charge of +3 isn't counted, since the whole cell rearranged. If it is counted, then by r²SCAN's own states, at +3, +2, +1, 0 and −1, (+3/0) lies 3.82 eV below the conduction-band bottom. The formation energy in mid-gap is then 3.59 eV, under the conditions of growth that favour the defect most."], "on_the_method": {"known_error": "This sort of defect wasn't checked systematically, but donors' levels deeper than 0.1 eV were 0.4 eV from measured ones on average, and anion vacancies' 0.6 eV; formation energies were 0.5 eV off for Schottky and Frenkel pairs, nearly all in halides, and a like calculation of neutral oxygen vacancies was 0.8 eV off."}}, "run_times": {"this_property": ["Our DFT code, r²SCAN single point (32 atoms, 24 k-points): 13 s on 4 vCPUs (AMD EPYC).", "Our DFT code, r²SCAN single point (32 atoms, 96 k-points): 8 s on 16 vCPUs (AMD EPYC).", "Our DFT code, HSE06 single point with band energies (32 atoms, 18 k-points, bands at 1 k-point): 39 s on 16 vCPUs (AMD EPYC).", "Our DFT code, r²SCAN single point with band energies (32 atoms, 48 k-points, bands at 4 k-points): 22 s on 4 vCPUs (AMD EPYC).", "Our DFT code, r²SCAN DFPT Γ-point phonons, permittivity and Born charges with their ground state (32 atoms, 24 k-points, further k-points of its own for the field's response): 57 s on 16 vCPUs (AMD EPYC).", "pydefect, finite-size charge corrections, 29 runs: 2 to 4 s each on 4 vCPUs, summing to 77 s.", "Its runs, timed or not, include those on the perfect crystal, and any on an element, but not those behind its hull of competing phases."]}}